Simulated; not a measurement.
{"formula": "La2NiRh", "space_group": "Amm2", "property": "Bader charges", "method": {"name": "r²SCAN, with Bader's analysis of the density", "program": "our DFT code", "known_error": "In our tests on over 100 crystals, our DFT code's and VASP's mean charges of an element differed by 0.01 e in the median, and by about 0.3 e at most, in perchlorates, where our DFT code's match a calculation with all the electrons."}, "notes": ["A Bader charge is not an oxidation state: in a salt it's usually smaller, and in an alloy it also counts how the atoms share the space.", "Our own script averages the atoms' charges, and gives any maximum of the density on a bond between two like atoms of a non-metal or metalloid to those atoms.", "Electrons between the atoms, as in an electride, count as an atom's unless the density has a maximum there."], "values": {"mean_charges_e": {"La": 1.22, "Ni": -1.05, "Rh": -1.4}, "mean_basin_volumes_Å3": {"La": 23.1, "Ni": 21.3, "Rh": 25.4}}, "structure": {"cell": {"a": 4.184, "b": 3.945, "c": 11.254}, "sites": [["La", "2a", 0, 0, 0], ["La", "2b", 0.5, 0, 0.2707], ["Ni", "2a", 0, 0, 0.7158], ["Rh", "2b", 0.5, 0, 0.5518]], "relaxed_in": "r²SCAN", "starting_structure": "a calculated one from the Open Quantum Materials Database"}, "ground_state": {"method": "r²SCAN", "program": "our DFT code", "energy_above_hull_meV_per_atom": 12, "magnetic_order": "none"}, "run_times": {"this_property": ["Our DFT code, r²SCAN single point with Bader charges (4 atoms, 2,304 k-points): 60 s on 4 vCPUs (AMD EPYC)."]}}